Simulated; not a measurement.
{"material": "amorphous Fe₆₉Co₁₆Sc₁₅", "nominal_atomic_percent": {"Co": 16.0, "Fe": 69.0, "Sc": 15.0}, "how_its_cells_were_made": "The learned potential PET-OMat-S 1.0 cooled 4 melts of about 100 atoms (starting temperature 1600 to 1800 K) at 12 to 14 K/ps, with its pressure corrected to DFT's, to 45% of their starting temperature, and then to 300 K in a few ps. VASP, in r²SCAN at one k-point, with collinear spin from a ferromagnetic start, then relaxed each glass's atoms and volume at 0 K. So fast a quench leaves more disorder than a real glass has, and the composition may really crystallise or unmix.", "cell": "Number 2 of 4. One cell's values scatter about the glass's.", "atoms_in_the_cell": {"Co": 17, "Fe": 71, "Sc": 15}, "structure": {"method": "A learned potential's quench, relaxed in r²SCAN by VASP.", "cubic_cell_side_angstrom": 11.105, "positions_angstrom": {"Co": [[8.77, 10.34, 0.69], [0.33, 8.47, 8.2], [2.51, 6.27, 2.26], [3.86, 2.43, 9.01], [0.68, 0.71, 3.65], [9.22, 5.79, 5.91], [1.73, 0.25, 0.86], [2.42, 7.02, 11.0], [6.79, 0.55, 2.59], [3.84, 5.03, 0.72], [0.35, 5.57, 5.22], [6.6, 8.15, 0.76], [5.72, 7.29, 5.49], [6.7, 4.57, 8.4], [10.49, 3.65, 6.52], [8.79, 1.3, 6.78], [0.42, 7.12, 1.43]], "Fe": [[8.0, 7.59, 5.09], [10.04, 9.37, 9.91], [2.67, 1.69, 2.69], [8.14, 2.55, 3.1], [7.81, 2.96, 9.76], [11.08, 6.14, 7.39], [1.16, 4.75, 0.46], [4.58, 5.42, 3.21], [3.73, 9.31, 0.29], [9.99, 10.44, 7.58], [5.5, 3.95, 10.43], [6.36, 0.33, 6.43], [0.34, 1.41, 6.62], [7.91, 0.55, 4.63], [6.05, 5.59, 1.26], [1.19, 9.18, 10.84], [0.62, 5.12, 2.94], [4.37, 1.93, 6.49], [5.16, 9.58, 2.44], [2.6, 5.4, 4.67], [3.0, 10.53, 3.14], [8.11, 3.58, 6.19], [1.25, 2.18, 10.03], [9.45, 0.61, 2.62], [2.27, 8.61, 1.96], [3.27, 2.56, 0.31], [7.28, 6.27, 7.09], [9.36, 7.98, 0.74], [1.77, 7.56, 6.32], [0.77, 10.95, 9.1], [9.96, 2.01, 4.68], [2.15, 6.39, 8.61], [9.99, 3.73, 10.58], [9.2, 4.71, 8.31], [3.73, 3.12, 4.42], [4.41, 7.34, 1.48], [7.93, 3.95, 1.15], [2.4, 1.15, 5.22], [6.48, 10.59, 0.56], [2.48, 0.91, 7.78], [4.89, 0.3, 8.3], [6.17, 9.61, 4.73], [7.74, 8.63, 9.9], [9.77, 4.27, 3.97], [5.41, 9.76, 9.85], [9.08, 7.82, 7.83], [1.12, 3.16, 4.42], [9.84, 6.85, 3.47], [6.13, 7.43, 3.2], [1.38, 9.62, 4.59], [8.2, 1.57, 0.62], [10.46, 8.21, 5.69], [4.33, 0.45, 1.27], [6.33, 2.39, 7.87], [4.4, 4.59, 8.23], [10.57, 0.6, 11.03], [9.91, 5.37, 1.33], [2.64, 3.95, 2.42], [1.15, 10.16, 6.79], [3.97, 6.8, 7.06], [3.2, 0.29, 10.13], [6.32, 2.41, 4.9], [10.12, 2.03, 8.7], [10.19, 10.68, 5.01], [0.45, 4.2, 8.87], [5.67, 1.46, 10.42], [4.82, 0.76, 4.05], [1.02, 7.41, 3.84], [8.02, 6.6, 2.0], [8.26, 9.77, 6.16], [2.74, 4.45, 9.84]], "Sc": [[2.16, 3.79, 6.92], [11.05, 9.67, 2.22], [5.27, 4.7, 5.91], [7.86, 5.92, 10.32], [6.2, 8.78, 7.56], [2.94, 9.03, 8.67], [5.44, 2.89, 2.05], [3.64, 7.9, 4.2], [3.85, 10.19, 6.03], [7.31, 5.04, 3.88], [7.8, 0.13, 9.1], [8.12, 9.31, 3.02], [4.86, 6.78, 9.86], [10.85, 6.63, 10.0], [11.07, 2.64, 1.82]]}}, "density": {"method": "The volume that VASP's r²SCAN gave after the learned potential's quench.", "known_error": "Against 31 measured amorphous metals it was 3% high on average, and its root-mean-square error in a change was 9%.", "g_per_cm3": 6.84}}